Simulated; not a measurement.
{"formula": "Tm3PbC", "space_group": "Pm-3m", "property": "pair of antisites", "of": {"defect": "Pb and Tm on each other's sites", "charge": 0}, "method": {"name": "r²SCAN supercell, relaxed in a fixed cell", "program": "our DFT code", "known_error": "It wasn't checked against measurement; in our tests larger cells changed it by up to 0.52 eV, and may change it by more where the two atoms aren't neighbours or leave their sites."}, "notes": ["Two nearby atoms of unlike elements, from among Pb and Tm, were exchanged in a supercell of 50 atoms that repeats every 10.7 Å, and all atoms were relaxed in the fixed cell.", "The values leave out spin–orbit coupling.", "The remaining notes are on the crystal's structure and ground state.", "Tm is calculated as trivalent, with its 4f electrons held in the core, so their moment and levels are left out. Its PAW file is pslibrary's, regenerated with an added f projector that was set by agreement with VASP.", "The ground state's values with spin–orbit coupling are our DFT code's without it, plus the changes that VASP finds in r²SCAN, since our DFT code can't add it with our PAW files that hold 4f electrons in the core."], "structure": {"cell": {"a": 4.803}, "sites": [["Tm", "3c", 0, 0.5, 0.5], ["Pb", "1a", 0, 0, 0], ["C", "1b", 0.5, 0.5, 0.5]], "relaxed_in": "r²SCAN", "starting_structure": "a calculated one from the Materials Project"}, "values": {"energy_to_exchange_two_nearby_atoms_eV": 5.7}, "ground_state": {"method": "r²SCAN", "program": "our DFT code", "energy_above_hull_meV_per_atom": 0, "magnetic_order_without_4f_moments": "none"}, "notes_on_the_results": {"notes": ["The pair is Pb–Tm (3.40 Å), whose exchange takes 5.70 eV.", "The mean distance to the atoms that were nearest to each site goes from 3.40 to 3.36 Å with Tm on Pb's site (11 Tm and 1 Pb, which end at 3.08 to 3.48 Å) and from 2.40 to 2.60 Å with Pb on Tm's site (2 C).", "The final run's finer k-points raised the swap's energy by 0.12 eV, which is included. One Pb lies 5.9 Å away, about as far as the supercell reaches, yet its bond to one Tm, which is 5.9 Å from the defect, goes from 3.40 to 3.30 Å. So the distortion may be that of the defect and its copies together, and a lone one's may differ. A learned potential (PET-OMat) gave DFT its first guess, and found no other low minimum by pushing the atoms around this pair, leaving aside any in which it goes back."]}, "run_times": {"this_property": ["The learned potential PET-OMat, relaxations of a supercell with an antisite pair (50 atoms, 1 defect position): 18 s on 16 vCPUs (Intel Xeon).", "Our DFT code, r²SCAN relaxation in a fixed cell, 2 runs (50 atoms, 18 k-points): 1.8 min (4 steps) and 2.6 min (5 steps) on 16 vCPUs (Intel Xeon).", "Our DFT code, r²SCAN single point, 2 runs: 57 s (5 atoms, 1,500 k-points) and 6.1 min (50 atoms, 150 k-points) on 16 vCPUs (Intel Xeon).", "Our DFT code, r²SCAN single point (5 atoms, 180 k-points): 6 s on 4 vCPUs (Intel Xeon).", "Together these used 3.1 vCPU-hours.", "Its runs, timed or not, include those on the perfect crystal."]}}